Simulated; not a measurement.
{"formula": "BaSi7N10", "space_group": "Pc", "property": "Pockels effect", "method": {"name": "r²SCAN perturbation theory for χ⁽²⁾, the Raman tensors, the Born charges and the vibrations at Γ, in a clamped cell at 0 K and at low optical frequency", "program": "The DFT code for χ⁽²⁾, the Raman tensors and the refractive indices for the vibrations, the Born charges and the clamped permittivity for the crystal's structure, with our own scripts for combining those by Veithen, Gonze and Ghosez's formula", "known_error": "In our tests on ten bulk crystals with gaps over 1.5 eV in r²SCAN, a main entry was typically 16% from the measured one and 0.6 to 1.3 times it, but three or four times off against films of AlN and GaN, and other entries were rougher."}, "notes": ["r is in Voigt's notation, with x along a, y along b and z normal to both. Symmetry gives the entries that aren't listed, and all change sign in the inverted crystal.", "Each largest value is over all polarisations of the light and directions of the field. The field's sense, which isn't given, is the one that makes r positive, and its parts' signs follow that.", "A field E changes the refractive index n by −n³rE/2.", "The electrons' and the ions' parts are given for the six largest entries only.", "The remaining notes are on the crystal's structure and ground state.", "The gap in r²SCAN is typically 20 to 30% too narrow, by our tests."], "structure": {"cell": {"a": 6.873, "b": 6.718, "c": 9.626, "beta": 106.22}, "sites": [["Ba", "2a", 0.0003, 0.0947, 0.0009], ["Si", "2a", 0.1103, 0.3759, 0.3648], ["Si", "2a", 0.2932, 0.3655, 0.6798], ["Si", "2a", 0.4202, 0.0269, 0.3442], ["Si", "2a", 0.476, 0.3713, 0.9851], ["Si", "2a", 0.603, 0.0276, 0.6563], ["Si", "2a", 0.6635, 0.3814, 0.2888], ["Si", "2a", 0.8508, 0.3939, 0.5996], ["N", "2a", 0.0718, 0.3885, 0.5407], ["N", "2a", 0.2154, 0.159, 0.3417], ["N", "2a", 0.2559, 0.4156, 0.8487], ["N", "2a", 0.3913, 0.1324, 0.6963], ["N", "2a", 0.4616, 0.4629, 0.1487], ["N", "2a", 0.5137, 0.1171, 0.0003], ["N", "2a", 0.6379, 0.1307, 0.307], ["N", "2a", 0.6744, 0.4996, 0.9486], ["N", "2a", 0.8009, 0.1678, 0.6546], ["N", "2a", 0.881, 0.4223, 0.2352]], "relaxed_in": "r²SCAN", "starting_structure": "a calculated one from the Materials Project"}, "values": {"largest_r_pm_per_V": 0.55, "largest_n3r_pm_per_V": 4.52, "largest_n3r_over_the_permittivity_along_the_field_pm_per_V": 0.38, "of_the_largest_r": {"light_polarised": "at θ = 65° from z and φ = 42° from x", "field": "at θ = 44° from z and φ = −72° from x", "electrons_part_pm_per_V": 0.27, "ions_part_pm_per_V": 0.28, "clamped_permittivity_along_the_field": 12.4, "vibrations_that_give_most": [{"frequency_cm-1": 57, "part_pm_per_V": 0.33, "kinetic_energy": "79% on Ba and 11% on Si"}, {"frequency_cm-1": 73, "part_pm_per_V": -0.26, "kinetic_energy": "86% on Ba"}, {"frequency_cm-1": 210, "part_pm_per_V": 0.16, "kinetic_energy": "64% on N and 36% on Si"}]}, "of_the_largest_n3r_over_the_permittivity": {"light_polarised": "at θ = 72° from z and φ = 45° from x", "field": "at θ = 60° from z and φ = −85° from x", "refractive_index": 2.022, "r_pm_per_V": 0.53, "electrons_part_pm_per_V": 0.23, "ions_part_pm_per_V": 0.3, "clamped_permittivity_along_the_field": 11.4, "vibrations_that_give_most": [{"frequency_cm-1": 57, "part_pm_per_V": 0.23, "kinetic_energy": "79% on Ba and 11% on Si"}, {"frequency_cm-1": 73, "part_pm_per_V": -0.2, "kinetic_energy": "86% on Ba"}]}, "r_pm_per_V": {"r62": -0.39, "r23": 0.3, "r13": 0.3, "r33": 0.24, "r53": 0.19, "r51": 0.17, "r31": 0.09, "r42": -0.08, "r21": 0.05, "r11": -0.04}, "electrons_parts_pm_per_V": {"r62": -0.16, "r23": -0.06, "r13": 0.23, "r33": -0.03, "r53": 0.2, "r51": 0.23}, "ions_parts_pm_per_V": {"r62": -0.23, "r23": 0.36, "r13": 0.07, "r33": 0.27, "r53": -0.02, "r51": -0.06}, "refractive_indices_for_light_polarised": {"at θ = 28° from z and φ = 0° from x": 2.015, "along b": 2.022, "at θ = 62° from z and φ = 180° from x": 2.031}}, "ground_state": {"method": "r²SCAN", "program": "dft", "energy_above_hull_meV_per_atom": 0, "magnetic_order": "none"}, "notes_on_the_results": {"notes": ["The electrons' response keeps r²SCAN's own gap, which is about 4.6 eV on its k-mesh, though a mesh can miss the band edges. The cell is clamped, as above its acoustic resonances, so the part that a piezoelectric strain adds is left out.", "An assumed error of 0.06 eV/Å² in the force constants could change the largest r by about 0.06 pm/V.", "The product n³r is largest for about the same light and field as r.", "The structure was relaxed with older ones. The vibrations and the Born charges have the older ones too."]}, "run_times": {"this_property": ["r²SCAN DFPT Γ-point phonons, permittivity and Born charges with their ground state (36 atoms, 24 k-points, further k-points of its own for the field's response): 1.8 min on 16 vCPUs (AMD EPYC).", "r²SCAN DFPT Raman tensors and χ⁽²⁾ with their ground state (36 atoms, 18 k-points, further k-points of its own for the field's response): 7.0 min on 16 vCPUs (Intel Xeon).", "Together these used 2.4 vCPU-hours."]}}